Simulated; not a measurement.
{"formula": "NaSn4(PO4)3", "space_group": "R3c", "property": "effective masses", "method": {"name": "r²SCAN without spin–orbit coupling or phonons, as the bare bands' conductivity masses, averaged over each edge's carriers at 300 K", "program": "The DFT code and BoltzTraP2 26.3.1", "known_error": "We have no test on bands as narrow as its holes', whose masses depend strongly on the functional, and whose real carriers often hop as small polarons, while in our tests the electrons' masses of 12 semiconductors were 8% off HSE06's."}, "notes": ["A carrier's mass is the harmonic mean over directions.", "The distance to the next band is the least at one k-point, among the states within 0.1 eV of the edge.", "Spin–orbit coupling on its heavy atoms can change the masses markedly.", "Coordinates of k are in the reciprocal axes of the conventional cell.", "The remaining notes are on the crystal's structure and ground state.", "The gap in r²SCAN is typically 20 to 30% too narrow, by our tests."], "structure": {"cell": {"a": 9.649, "c": 24.315}, "sites": [["Na", "6a", 0, 0, 0.0028], ["Sn", "6a", 0, 0, 0.1489], ["Sn", "18b", 0.1382, 0.406, 0.4479], ["P", "18b", 0.005, 0.4553, 0.2421], ["O", "18b", 0.0228, 0.4821, 0.6865], ["O", "18b", 0.0453, 0.4371, 0.5662], ["O", "18b", 0.1491, 0.4019, 0.1183], ["O", "18b", 0.1718, 0.4901, 0.2612]], "relaxed_in": "r²SCAN", "starting_structure": "a measured one from the Crystallography Open Database"}, "values": {"electron_mass_mₑ": 2.3, "electron_masses_by_direction_mₑ": {"in the ab plane": 2.5, "along c": 2.1}, "electron_density_of_states_mass_mₑ": 5.2, "effective_density_of_conduction_states_at_300_K_per_cm3": 2.9e+20, "conduction_bottom_at": "near k = (0, 0.06, 0.11)", "distance_to_the_next_conduction_band_eV": 0.0, "hole_mass_mₑ": 6.4, "hole_masses_by_direction_mₑ": {"in the ab plane": 5.8, "along c": 7.9}, "hole_density_of_states_mass_mₑ": 7.2, "effective_density_of_valence_states_at_300_K_per_cm3": 4.9e+20, "valence_top_at": "near k = (0, 0.06, 0.11)", "distance_to_the_next_valence_band_eV": 0.0}, "ground_state": {"method": "r²SCAN", "program": "dft", "energy_above_hull_meV_per_atom": 0, "magnetic_order": "none"}, "notes_on_the_results": {"notes": ["Two bands meet at the valence top, to within 5 meV."]}, "run_times": {"this_property": ["r²SCAN single point with band energies, 5 runs (40 atoms, 16 k-points): from 17 s (bands at 16 k-points) to 4.9 min (bands at 320 k-points) on 16 vCPUs (AMD EPYC), summing to 11 min.", "r²SCAN single point with band energies (40 atoms, 16 k-points, bands at 1 k-point): 18 s on 4 vCPUs (AMD EPYC).", "BoltzTraP2, band interpolation and Boltzmann transport (40 atoms, 12 bands, 189 irreducible k-points): 4 s on 4 vCPUs (Intel Xeon).", "Together these used 2.9 vCPU-hours."]}}